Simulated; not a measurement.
{"formula": "La2Zn7Al", "space_group": "P-4m2", "property": "relaxed structure and formation energy", "method": {"name": "r²SCAN", "program": "dft", "known_error": "On alloys and other crystals with few anions or none in our tests, it missed measured formation enthalpies by 0.05 eV per atom and volumes by 1.5% on average. Its competing phases and elements may have used one too. Put on one zero, their energies agreed within 0.13 meV per atom in nine of ten, but about one magnetic run in fifty ended in another state."}, "notes": ["A learned potential took the relaxation's first steps, and DFT finished it. No distortion of lower symmetry was looked for, except any that an order of spins or orbitals brings, so the crystal may be unstable against one.", "The hull is built from a list of measured and predicted phases of these elements, in the same method. Most of those were relaxed by a learned potential and then loosely by DFT, which in a few left the potential's cell as it was.", "The states at the Fermi level are averaged over about 0.1 eV.", "A label such as Zn1 counts that element's sites, in the structure's order.", "The formation energy is relative to double hcp La, hcp Zn and fcc Al.", "Our list of phases has no other structure of this formula, so none was compared."], "values": {"formation_energy_eV_per_atom": -0.401, "energy_above_hull_meV_per_atom": 5, "cohesive_energy_eV_per_atom": 2.58, "band_gap_eV": 0.0, "states_at_fermi_level_per_eV_per_atom": 0.56, "unenhanced_sommerfeld_coefficient_mJ_per_K2_per_mol_of_atoms": 1.32, "density_g_per_cm3": 6.5, "volume_Å3_per_atom": 19.48, "magnetic_order": "none", "dimensions_of_bonding": 3, "is_polar": false, "nearest_neighbours_Å": {"Zn–Zn": 2.49, "Zn–Al": 2.57, "La–Zn": 3.29}, "neighbours": {"La": "14 Zn at 3.29 to 3.43 Å and 2 Al at 3.43 Å", "Zn1 and Zn2": "8 Zn (4 at 2.54 and 4 at 3.05 Å) and 4 La at 3.36 Å [distorted cuboctahedron]", "Zn3": "4 Zn at 2.57 Å, 4 Al at 3.05 Å and 4 La at 3.43 Å [distorted cuboctahedron]", "Zn4": "3 Zn (1 at 2.49 and 2 at 2.57 Å), 2 Al at 2.57 Å and 4 La at 3.30 Å", "Zn5": "5 Zn (1 at 2.49 and 4 at 2.54 Å) and 4 La at 3.29 Å", "Al": "8 Zn (4 at 2.57 and 4 at 3.05 Å) and 4 La at 3.43 Å [distorted cuboctahedron]"}, "lowest_mixture_of_other_formulas": [{"formula": "LaZn4", "space_group": "Cmcm", "share_of_atoms": 0.75, "formation_energy_eV_per_atom": -0.372, "structure_is_from": "the Materials Project"}, {"formula": "LaZn2Al2", "space_group": "I4/mmm", "share_of_atoms": 0.25, "formation_energy_eV_per_atom": -0.507, "structure_is_from": "the Materials Project"}], "energy_above_that_mixture_meV_per_atom": 5}, "structure": {"cell": {"a": 4.309, "c": 10.492}, "sites": [["La", "2g", 0, 0.5, 0.2462], ["Zn", "1a", 0, 0, 0], ["Zn", "1b", 0.5, 0.5, 0], ["Zn", "1c", 0.5, 0.5, 0.5], ["Zn", "2g", 0, 0.5, 0.6342], ["Zn", "2g", 0, 0.5, 0.8717], ["Al", "1d", 0, 0, 0.5]], "relaxed_in": "r²SCAN", "before_relaxation": {"source": "a calculated one from the Alexandria database", "space_group": "P-4m2", "cell": {"a": 4.361, "c": 10.484}, "sites": [["La", "2g", 0, 0.5, 0.246], ["Zn", "1a", 0, 0, 0], ["Zn", "1b", 0.5, 0.5, 0], ["Zn", "1c", 0.5, 0.5, 0.5], ["Zn", "2g", 0, 0.5, 0.6342], ["Zn", "2g", 0, 0.5, 0.8712], ["Al", "1d", 0, 0, 0.5]]}}, "notes_on_the_results": {"notes": ["The relaxed crystal is itself among the listed phases, one from Alexandria.", "No lower state came from starting with parallel or opposed spins."]}, "run_times": {"relaxation_and_ground_state": ["The learned potential PET-MAD, first guess at the structure, which DFT may not use (10 atoms): 14 s on 4 vCPUs (AMD EPYC).", "r²SCAN single point, 8 runs (10 atoms): from 11 s (192 k-points, light settings) to 35 s (192 k-points, spin-polarised, light settings) on 4 vCPUs (AMD EPYC), summing to 3.0 min.", "r²SCAN single point, 4 runs (20 atoms, spin-polarised, light settings): from 16 s (98 k-points) to 21 s (96 k-points) on 16 vCPUs (AMD EPYC), summing to 75 s.", "r²SCAN relaxation (10 atoms, 196 k-points, 6 steps): 21 s on 4 vCPUs (AMD EPYC).", "r²SCAN single point with band energies (10 atoms, 256 k-points, bands at 115 k-points): 12 s on 16 vCPUs (AMD EPYC).", "Together these used 38 vCPU-minutes."]}}